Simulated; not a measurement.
{"formula": "UNi2B2C", "space_group": "I4/mmm", "property": "magnetic ground state among collinear orders", "method": {"name": "r²SCAN", "program": "dft", "known_error": "On compounds of Ce, Yb and the actinides in our tests, it told rightly whether a magnet has a net moment or is an antiferromagnet in 29 of 41, and gave moments to 30 of 43 that have no magnetic order."}, "notes": ["The moments are spins alone, and a site's is that within a sphere whose radius is about 0.4 of its atom's shortest bond.", "The values with spin–orbit coupling rest on a further run, with no atom moved and the spins started along c. All the others leave it out.", "A partly filled 5f shell has several states in r²SCAN, and a calculation can end in one that is up to 0.1 eV per atom above the lowest, with another gap and another ranking of the magnetic orders. In our tests, r²SCAN's volumes for metals with moments on uranium ran from 4% too small to 7% too large.", "The moments on uranium are the spins alone, without the orbital moment, which opposes the spin and is usually as large or larger. The real moments on uranium, and their order, may be quite different, and in many such metals they vanish.", "The fillings of the 5f orbitals in these states weren't compared, so some of the difference between them may not be a coupling of the spins.", "DFT can miss strong correlation in the 5f bands of uranium, so the real states at the Fermi level may be quite different.", "r²SCAN can give a metal moments that are too large, or that the real one lacks, and can choose the wrong order."], "caution": "Some of these results are doubtful; see the notes after them.", "values": {"magnetic_order": "antiferromagnetic", "kind_of_order_is_decided_in_this_method": true, "net_moment_μB_per_formula_unit": 0.0, "site_moments_μB": {"U": [1.63, -1.63], "Ni": [0.04, -0.04]}, "with_spin_orbit": {"sizes_of_spin_moments_μB": {"U": 1.38}}, "without_it_on_the_same_k_points": {"sizes_of_spin_moments_μB": {"U": 1.63}}, "list_of_orders": [{"order": "the ground state's order (spins opposed in half of the U–U pairs at 3.54 Å, all at 5.00 Å and half at 5.75 Å)", "energy_meV_per_magnetic_atom": -77}, {"order": "spins opposed in half of the U–U pairs at 3.54 Å, half at 5.00 Å and 1/4 at 5.75 Å", "energy_meV_per_magnetic_atom": -26}, {"order": "spins opposed in none of the U–U pairs at 3.54 Å, none at 5.00 Å and all at 5.75 Å", "energy_meV_per_magnetic_atom": -19.5}, {"order": "parallel spins", "energy_meV_per_magnetic_atom": 0}, {"order": "spins opposed in all of the U–U pairs at 3.54 Å, none at 5.00 Å and half at 5.75 Å", "energy_meV_per_magnetic_atom": 3.2}]}, "structure": {"cell": {"a": 3.521, "c": 10.411}, "sites": [["U", "2a", 0, 0, 0], ["Ni", "4d", 0, 0.5, 0.25], ["B", "4e", 0, 0, 0.3549], ["C", "2b", 0, 0, 0.5]], "relaxed_in": "r²SCAN", "starting_structure": "a calculated one from the Materials Project"}, "ground_state": {"method": "r²SCAN", "program": "dft", "energy_above_hull_meV_per_atom": 0}, "notes_on_the_results": {"notes": ["By their coarse meshes of k-points, the list's energies can be several meV off.", "Spins are opposed in half of the U–U pairs at 3.52 Å and in all at 4.98 Å. The spins form alternating (101) layers, 3.3 Å apart.", "This is the lowest state found from six collinear starts. The list's distances and energies, per U, are from rougher runs with fewer k-points, on the structure relaxed from parallel spins. With the two compared states relaxed and with the full k-points, this state lies 82 meV per U below parallel spins. The list leaves out the state without moments, which lies at +261.", "In its magnetic order, a distortion strains the crystal by up to 0.9%, which is averaged out in the structure that is given."]}}